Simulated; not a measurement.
{"material": "amorphous SiO₂/largely crystalline HfO₂ with an oxide layer of 50% Ta and 50% V", "family": "dipole layers between amorphous silica and largely crystalline hafnia", "design": {"dopant": "Ta", "codopant": "V", "share": 50}, "added_cations_1e14_per_cm2": {"Ta": 3.63, "V": 3.63}, "method": "Learned potentials made this structure. NEP89 quenched the two films, and PET-MAD relaxed them, and then, with every mass set to 25 u, melted the middle of the stack at 5000 K, held it at 3200 K for 4.5 ps, cooled it to 1400 K in 9 ps and then to 100 K, and relaxed it. r²SCAN at 500 eV (PAW, Γ point, dipole correction) then relaxed it for up to 12 steps, towards 0.12 eV/Å. Atoms tagged 0 stayed where the potentials put them, and those tagged 2 moved as one body. The undoped stacks' and crystalline oxides' values were calculated beforehand in the DFT code, with the same PAW files. A threshold shift is the vacuum step of a blank, which is the same stack with a layer of HfO₂, less this stack's.", "check_against_measurements": "This method missed its check: for six elements, differences between mean shifts were 0.32 V off, where 0.25 was allowed and predicting no change gives 0.44. That supports a large change's direction, and not its size. The other quantities are unchecked. No measured shift was compared for V.", "limits": "There is no silicon channel, gate metal or fixed charge, and the layer was put at the interface by hand. The potentials have no explicit long-range electrostatics. PET-MAD's energies favour large dipoles more than r²SCAN's do, so it probably exaggerates differences between layers. The slab's free faces can set its gap. The melt's height is fixed by an assumed volume for each oxide, which the added thickness mostly repeats.", "note": "This is one small glass. Its step scatters from glass to glass by 0.6 to 1.2 V, depending on the layer, so only the mean of many is a prediction. A state's shares are as the DFT code divides it among the atoms, and another division would give other shares.", "zero_of_the_shifts": "The blank only adds HfO₂ to HfO₂, which should shift nothing, yet its vacuum step lies 0.26 ± 0.05 V from that of the stack with no layer, for an unknown cause. So the zero of these shifts is unsure by about that much, and those from the blank were mostly more negative than the measured ones.", "threshold_shift_of_all_cells_V": {"mean": -0.324, "standard_error": 0.056, "cells": 124, "mean_from_the_stack_with_no_layer": -0.07}, "r2SCAN": {"vacuum_step_hafnia_less_silica_eV": -1.333, "slab_gap_eV": 2.217, "highest_filled_state_shares": {"O": 0.95, "Si": 0.0, "Hf": 0.05, "V": 0.0, "Ta": 0.0}, "lowest_empty_state_shares": {"O": 0.25, "Si": 0.02, "Hf": 0.0, "V": 0.71, "Ta": 0.02}, "threshold_shift_V": -0.16, "largest_force_left_eV_per_angstrom": 0.09, "dopants": {"Ta": {"effective_coordination_number": 4.66, "oxygen_bond_angstrom": 1.906, "share_of_its_oxygens_on_Si": 0.32, "share_of_its_oxygens_on_Hf": 0.32}, "V": {"effective_coordination_number": 3.82, "oxygen_bond_angstrom": 1.708, "share_of_its_oxygens_on_Si": 0.19, "share_of_its_oxygens_on_Hf": 0.38}}, "Si_O_Si_bridges": 43, "oxygens_on_one_Si": 10, "O_O_bonds": 0}, "HSE06_on_that_structure": {"vacuum_step_hafnia_less_silica_eV": -1.398, "slab_gap_eV": 3.418}, "structure_from_the_learned_potentials": {"cell_angstrom": [10.5, 10.5, 30.0], "elements": "O Si Si O O Si Si O O Si O O Si O O O O O Si O O O O O O O O O Si O O Si O O O Si Si O O O Si O O O Si O O Si O O Si Si Si O Si O O O O Si O O Si Si Si O Si Si O O O O Hf Hf O Hf Hf O O O Hf Hf O O O O O O O O O O Hf O O O Hf Hf Hf O O O O O O Hf O Hf O O O O O O O O O Hf Hf Hf O O O Hf O O O Hf O O Hf Hf Hf O O Hf O O Hf O O Hf O Hf O V O Ta O Ta O Ta O O O O O V O Ta V O O O O O O O O O V O", "tags": "1000101111101001001100001010101011101111000010000101110001101010001001101211121122121222121222211212211122211212112222212111111212112122221111221111111111111111111111111111", "positions_angstrom": [[10.115, 0.078, 9.952], [2.773, 7.508, 6.144], [5.548, 6.995, 6.948], [3.584, 1.217, 7.889], [2.327, 2.787, 9.574], [3.217, 6.475, 8.654], [10.014, 5.333, 10.688], [2.211, 2.788, 12.146], [1.587, 7.282, 12.336], [4.1, 10.251, 11.872], [7.631, 2.586, 9.335], [2.497, 7.604, 7.743], [1.916, 1.442, 12.973], [8.548, 8.969, 5.986], [0.393, 4.509, 6.722], [7.711, 9.013, 11.85], [6.854, 7.806, 7.46], [10.115, 5.268, 9.085], [3.562, 1.7, 9.454], [3.429, 8.831, 11.402], [9.142, 8.653, 8.556], [6.147, 5.694, 6.186], [2.276, 0.732, 5.756], [8.913, 0.657, 7.523], [0.977, 4.77, 11.102], [10.33, 0.14, 5.379], [10.461, 2.473, 10.719], [8.212, 4.478, 7.43], [9.996, 1.017, 11.257], [4.796, 1.503, 5.606], [7.2, 6.48, 12.01], [2.027, 4.667, 6.676], [2.917, 6.666, 10.2], [8.449, 0.984, 11.791], [3.386, 0.536, 10.53], [0.05, 9.358, 8.976], [6.146, 3.322, 9.455], [3.225, 0.524, 13.058], [5.694, 0.206, 11.692], [9.669, 8.908, 13.69], [6.69, 4.342, 6.887], [7.545, 0.778, 5.262], [4.416, 7.71, 5.992], [2.776, 3.269, 6.266], [7.244, 10.45, 11.285], [5.593, 3.934, 8.029], [2.401, 5.958, 5.708], [9.656, 5.201, 7.538], [9.346, 6.672, 6.927], [6.85, 4.177, 13.227], [8.824, 0.057, 5.991], [1.4, 3.222, 10.823], [2.21, 7.917, 10.947], [1.058, 8.512, 9.967], [1.202, 10.078, 6.084], [2.55, 5.073, 8.164], [4.798, 6.534, 8.308], [9.784, 6.867, 11.227], [4.96, 2.371, 9.908], [6.364, 1.635, 6.02], [6.311, 4.455, 10.591], [6.475, 1.238, 7.602], [7.278, 4.886, 11.798], [3.366, 1.736, 6.373], [7.773, 1.135, 8.585], [0.888, 9.844, 7.674], [10.369, 8.946, 15.145], [8.456, 7.984, 7.252], [6.737, 3.186, 5.774], [8.312, 9.885, 18.905], [7.374, 0.003, 9.666], [1.851, 8.677, 5.49], [4.768, 3.104, 20.603], [4.623, 2.212, 24.312], [7.954, 4.807, 19.158], [8.069, 3.28, 20.573], [9.863, 0.557, 19.448], [2.872, 1.064, 24.736], [9.325, 8.606, 16.311], [6.34, 2.701, 17.157], [2.87, 10.13, 23.208], [6.375, 10.128, 23.207], [4.88, 4.366, 18.918], [4.622, 3.465, 22.73], [6.21, 8.754, 15.86], [6.374, 8.755, 24.677], [9.873, 8.754, 24.688], [8.133, 8.717, 22.725], [1.184, 0.168, 18.767], [2.87, 6.316, 24.737], [0.673, 2.128, 16.977], [4.622, 0.74, 22.921], [9.87, 4.874, 23.213], [8.122, 5.993, 22.917], [6.373, 1.063, 24.735], [6.36, 9.822, 21.04], [8.108, 8.618, 20.559], [4.622, 7.463, 24.308], [2.994, 5.442, 18.977], [1.114, 8.717, 22.725], [8.125, 3.467, 22.728], [9.643, 9.994, 21.074], [4.28, 6.818, 19.871], [10.012, 2.166, 20.645], [1.121, 0.744, 22.919], [2.869, 4.876, 23.215], [4.621, 5.99, 22.922], [1.119, 3.422, 20.724], [4.756, 6.736, 17.384], [6.374, 3.505, 24.683], [4.341, 1.899, 18.81], [8.124, 0.744, 22.916], [1.075, 4.742, 19.169], [9.587, 7.393, 20.037], [1.121, 3.466, 22.733], [2.868, 8.756, 24.676], [6.372, 6.315, 24.735], [8.124, 2.21, 24.31], [6.372, 4.877, 23.212], [6.225, 6.009, 19.408], [4.623, 8.715, 22.725], [2.258, 7.213, 18.166], [2.95, 4.614, 20.93], [7.666, 9.01, 17.171], [2.976, 4.217, 17.345], [3.186, 9.868, 21.047], [8.606, 2.151, 18.655], [8.124, 7.463, 24.308], [7.873, 0.545, 16.541], [9.868, 3.503, 24.686], [9.764, 5.732, 19.135], [2.986, 0.461, 19.427], [1.119, 7.464, 24.309], [2.663, 2.076, 20.622], [9.869, 6.311, 24.737], [9.872, 10.125, 23.21], [9.872, 1.06, 24.738], [1.12, 5.991, 22.921], [4.83, 8.601, 20.722], [9.828, 4.646, 21.046], [0.77, 10.241, 15.568], [9.446, 4.994, 15.487], [2.872, 3.505, 24.688], [1.121, 2.21, 24.314], [6.525, 7.285, 20.921], [1.563, 1.274, 15.981], [6.467, 2.136, 20.617], [8.692, 7.563, 12.588], [0.608, 0.645, 12.399], [4.803, 8.061, 14.82], [4.746, 9.124, 13.412], [4.347, 3.0, 17.152], [4.91, 3.941, 15.435], [6.294, 4.619, 21.065], [3.466, 8.745, 16.133], [8.804, 4.506, 11.38], [7.244, 7.543, 18.493], [7.937, 2.142, 17.026], [5.816, 6.476, 14.278], [1.656, 6.48, 14.029], [6.176, 4.878, 14.717], [0.781, 4.918, 14.534], [8.882, 3.064, 15.927], [9.862, 5.803, 17.15], [7.342, 5.115, 15.863], [0.951, 7.72, 15.181], [1.506, 2.046, 14.444], [4.247, 9.336, 18.749], [3.381, 6.581, 14.545], [9.012, 6.354, 14.025], [3.688, 7.99, 17.657], [3.298, 1.536, 16.474]]}, "structure_after_r2SCAN": {"cell_angstrom": [10.5, 10.5, 30.0], "elements": "O Si Si O O Si Si O O Si O O Si O O O O O Si O O O O O O O O O Si O O Si O O O Si Si O O O Si O O O Si O O Si O O Si Si Si O Si O O O O Si O O Si Si Si O Si Si O O O O Hf Hf O Hf Hf O O O Hf Hf O O O O O O O O O O Hf O O O Hf Hf Hf O O O O O O Hf O Hf O O O O O O O O O Hf Hf Hf O O O Hf O O O Hf O O Hf Hf Hf O O Hf O O Hf O O Hf O Hf O V O Ta O Ta O Ta O O O O O V O Ta V O O O O O O O O O V O", "tags": "1000101111101001001100001010101011101111000010000101110001101010001001101211121122121222121222211212211122211212112222212111111212112122221111221111111111111111111111111111", "positions_angstrom": [[10.131, 0.05, 9.994], [2.773, 7.508, 6.144], [5.548, 6.995, 6.948], [3.584, 1.217, 7.889], [2.362, 2.779, 9.683], [3.217, 6.475, 8.654], [10.027, 5.291, 10.683], [2.162, 2.725, 12.298], [1.575, 7.312, 12.307], [4.109, 10.194, 11.829], [7.644, 2.586, 9.326], [2.497, 7.604, 7.743], [1.931, 1.332, 13.085], [8.548, 8.969, 5.986], [0.393, 4.509, 6.722], [7.716, 8.962, 11.789], [6.854, 7.806, 7.46], [10.115, 5.268, 9.085], [3.576, 1.69, 9.46], [3.461, 8.792, 11.299], [9.142, 8.653, 8.556], [6.147, 5.694, 6.186], [2.276, 0.732, 5.756], [8.913, 0.657, 7.523], [0.974, 4.721, 11.152], [10.33, 0.14, 5.379], [10.481, 2.417, 10.803], [8.212, 4.478, 7.43], [10.009, 0.96, 11.324], [4.796, 1.503, 5.606], [7.192, 6.428, 12.015], [2.027, 4.667, 6.676], [2.89, 6.618, 10.198], [8.453, 0.928, 11.826], [3.401, 0.516, 10.518], [0.05, 9.358, 8.976], [6.152, 3.308, 9.442], [3.246, 0.419, 13.042], [5.702, 0.146, 11.706], [9.668, 8.862, 13.648], [6.69, 4.342, 6.887], [7.545, 0.778, 5.262], [4.416, 7.71, 5.992], [2.776, 3.269, 6.266], [7.249, 10.415, 11.283], [5.593, 3.934, 8.029], [2.401, 5.958, 5.708], [9.656, 5.201, 7.538], [9.346, 6.672, 6.927], [6.877, 4.072, 13.176], [8.824, 0.057, 5.991], [1.415, 3.166, 10.933], [2.208, 7.897, 10.915], [1.061, 8.491, 9.936], [1.202, 10.078, 6.084], [2.55, 5.073, 8.164], [4.798, 6.534, 8.308], [9.79, 6.827, 11.196], [4.99, 2.332, 9.9], [6.364, 1.635, 6.02], [6.299, 4.446, 10.572], [6.475, 1.238, 7.602], [7.283, 4.843, 11.775], [3.366, 1.736, 6.373], [7.773, 1.135, 8.585], [0.888, 9.844, 7.674], [10.312, 8.805, 15.129], [8.456, 7.984, 7.252], [6.737, 3.186, 5.774], [8.569, 9.772, 18.71], [7.379, 0.01, 9.668], [1.851, 8.677, 5.49], [5.036, 3.03, 20.477], [4.892, 2.16, 24.154], [8.195, 4.715, 19.033], [8.345, 3.183, 20.423], [10.102, 0.473, 19.216], [3.141, 1.011, 24.578], [9.204, 8.309, 16.178], [6.47, 2.597, 16.984], [3.139, 10.077, 23.05], [6.644, 10.076, 23.049], [5.113, 4.289, 18.751], [4.892, 3.413, 22.572], [6.139, 8.647, 15.793], [6.644, 8.703, 24.519], [10.142, 8.702, 24.53], [8.403, 8.665, 22.567], [1.426, 0.051, 18.489], [3.139, 6.264, 24.579], [0.587, 2.037, 17.064], [4.892, 0.688, 22.763], [10.139, 4.822, 23.055], [8.391, 5.941, 22.759], [6.643, 1.011, 24.577], [6.606, 9.772, 20.853], [8.349, 8.585, 20.422], [4.891, 7.41, 24.151], [3.229, 5.419, 18.85], [1.383, 8.664, 22.567], [8.394, 3.415, 22.57], [9.9, 9.968, 20.882], [4.559, 6.754, 19.71], [10.276, 2.116, 20.375], [1.391, 0.692, 22.762], [3.138, 4.824, 23.057], [4.89, 5.938, 22.764], [1.368, 3.37, 20.567], [4.611, 6.65, 17.124], [6.643, 3.452, 24.525], [4.738, 1.777, 18.776], [8.394, 0.691, 22.759], [1.316, 4.738, 19.069], [9.748, 7.325, 19.831], [1.39, 3.413, 22.575], [3.137, 8.704, 24.519], [6.641, 6.263, 24.578], [8.394, 2.158, 24.152], [6.641, 4.824, 23.054], [6.476, 5.916, 19.368], [4.892, 8.663, 22.567], [2.332, 7.227, 18.241], [3.219, 4.554, 20.783], [7.647, 8.945, 17.06], [3.102, 4.062, 17.328], [3.465, 9.859, 20.851], [8.691, 1.999, 18.501], [8.393, 7.41, 24.15], [7.934, 0.418, 16.359], [10.137, 3.45, 24.528], [10.0, 5.648, 18.991], [3.24, 0.412, 19.186], [1.388, 7.411, 24.151], [2.853, 2.02, 20.369], [10.138, 6.259, 24.579], [10.142, 10.072, 23.052], [10.141, 1.007, 24.58], [1.389, 5.939, 22.763], [5.08, 8.554, 20.552], [10.068, 4.575, 20.904], [0.572, 10.124, 15.723], [9.475, 4.869, 15.366], [3.141, 3.453, 24.53], [1.39, 2.157, 24.157], [6.786, 7.226, 20.845], [1.516, 1.051, 16.224], [6.737, 2.079, 20.582], [8.689, 7.518, 12.547], [0.6, 0.588, 12.491], [4.753, 7.918, 14.763], [4.724, 8.964, 13.346], [4.47, 2.863, 17.129], [4.922, 3.734, 15.369], [6.534, 4.543, 20.941], [3.372, 8.711, 16.009], [8.805, 4.463, 11.35], [7.251, 7.492, 18.365], [8.044, 2.008, 16.866], [5.766, 6.309, 14.248], [1.609, 6.396, 13.947], [6.173, 4.722, 14.666], [0.767, 4.795, 14.385], [8.961, 2.926, 15.735], [10.004, 5.626, 17.01], [7.368, 4.985, 15.778], [0.951, 7.635, 15.136], [1.665, 1.762, 14.646], [4.461, 9.256, 18.552], [3.324, 6.446, 14.483], [9.054, 6.288, 13.954], [3.683, 7.971, 17.524], [3.262, 1.326, 16.81]]}, "run_times": ["melt and quench of 2 cells with the learned potential PET-MAD, 64 runs (172 atoms): 1,992 to 7,139 s each on 4 vCPUs (AMD EPYC, Intel Xeon).", "r²SCAN relaxation, 128 runs (172 atoms): 123 to 1,000 s each on 16 vCPUs (AMD EPYC, Intel Xeon).", "HSE06 single point, 4 runs (172 atoms): 624 to 1,039 s each on 16 vCPUs (AMD EPYC, Intel Xeon)."]}